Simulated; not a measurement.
{"material": "amorphous Hf₄₇Si₃₁Sr₁₆Al₆ oxide", "family": "amorphous high-κ oxides", "design": {"base": "Hf", "second": "Al", "second_percent": 6, "third": "Sr", "third_percent": 16, "fourth": "Si", "fourth_percent": 31, "nitrogen": 0}, "nominal_atomic_percent": {"Al": 2.14, "Hf": 16.73, "O": 64.41, "Si": 11.03, "Sr": 5.69}, "method": "One cell of this glass, which learned potentials quenched from the melt and DFT then relaxed. One cell's values scatter about the glass's. Springs kept the hot anions from pairing. So fast a quench leaves more disorder than a real glass has, and the composition may really crystallise or unmix. VASP then calculated the cells in r²SCAN+rVV10 at one k-point, without spin. A cell counts as relaxed if no force is over 0.15 eV/Å. A learned potential proposes how the ions follow a strain or a field, and directions in which it slides are pinned. That can leave one cell's modulus a fifth too high. The moduli are Voigt's averages, an upper bound. Neighbours are counted within 1.32 times the cation's usual distance to its three nearest anions, and their means are over the cations. The mean bond length averages each kind of bond's median. The formation energy is from the elements' crystals and molecules, whose runs had their own cutoff and k-meshes, with no correction. The electrons' responses are plain r²SCAN's. The spectrum is of independent electrons on a finer mesh, with the empty bands raised by HSE06's shift. Tauc's line is fitted where α is 30,000 to 200,000 per cm, and no gap is given where it ends well below the cells' lowest transitions. The index is at 633 nm, from ε∞ in a finite field, with that spectrum's dispersion.", "check_against_measurements": {"summary": "Against measurements on dense films and bulk glasses of oxides and oxynitrides, this method's mean error, and its root-mean-square error in a change, were: density 1% low and 5% (45 cases); Young's modulus 18% low and 21% (29 cases); index 1% high and 3% (34 cases); dielectric constant κ 3% low and 37% (76 cases); Tauc gap 13% low and 23% (31 cases, and 1 with no value). Over amorphous materials of all sorts, they were 1% high and 2% for 50 bond lengths, and 1% high and 13% for 53 coordination numbers. No formation energy or thermal conductivity was compared.", "properties": {"density": {"bar": "met", "least_change_taken_as_resolved": "12%"}, "Young's modulus": {"bar": "missed, with an error in a change of 21% (23% among films), against a bar of 11% and 64% for predicting no change", "least_change_taken_as_resolved": "26%"}, "refractive index": {"bar": "missed, with an error in a change of 4.1% among films, against a bar of 3.5% and 19% for predicting no change", "least_change_taken_as_resolved": "7%"}, "dielectric constant κ": {"bar": "missed, with an error in a change of 37% (45% among films), against a bar of 15% and 90% for predicting no change", "least_change_taken_as_resolved": "57%"}, "Tauc gap": {"bar": "missed, with an error in a change of 23%, against a bar of 9% and 39% for predicting no change", "least_change_taken_as_resolved": "26%"}, "mean bond length": {"bar": "missed, with an error in a change of 2.7% among films, against a bar of 2% and 22% for predicting no change", "least_change_taken_as_resolved": "4%"}, "mean coordination number": {"bar": "missed, with an error in a change of 13% (15% among films), against a bar of 10% and 69% for predicting no change", "least_change_taken_as_resolved": "17%"}}}, "atoms_in_the_cell": {"Al": 2, "Hf": 17, "O": 65, "Si": 11, "Sr": 6}, "density_g_per_cm3": 5.971, "youngs_modulus_gpa": 95.218, "mean_coordination": 5.639, "mean_bond_length_angstrom": 2.106, "formation_energy_ev_per_atom": -3.43, "static_dielectric_constant": 12.778, "refractive_index": 1.809, "tauc_gap_ev": 6.109, "bulk_modulus_gpa": 75.493, "shear_modulus_gpa": 36.912, "electronic_dielectric_constant": 3.202, "hse06_gap_between_levels_at_gamma_ev": 5.81, "failures": [], "structure_from_the_learned_potential": {"cubic_cell_side_angstrom": 11.161, "positions_angstrom": {"Al": [[6.833, 10.703, 4.689], [9.401, 6.031, 1.533]], "Hf": [[1.824, 9.918, 5.811], [0.524, 3.396, 8.723], [1.742, 3.02, 0.611], [4.682, 11.06, 7.653], [2.595, 10.387, 1.683], [3.177, 7.757, 7.514], [5.012, 1.904, 1.791], [9.116, 3.364, 10.642], [6.224, 6.722, 0.19], [5.985, 10.798, 10.823], [6.054, 2.864, 9.314], [7.932, 5.318, 8.045], [2.35, 0.161, 9.824], [7.85, 10.348, 7.427], [9.528, 0.763, 5.029], [4.746, 8.602, 3.806], [7.665, 8.826, 2.089]], "O": [[9.469, 5.168, 6.272], [0.234, 4.965, 4.487], [4.274, 6.14, 0.137], [8.238, 7.236, 0.923], [4.912, 8.713, 8.045], [8.478, 1.168, 6.905], [8.481, 4.999, 2.696], [2.39, 9.655, 11.036], [7.394, 3.285, 7.568], [9.615, 10.159, 8.354], [8.636, 10.106, 5.553], [5.938, 1.762, 11.042], [9.321, 6.624, 8.72], [6.346, 3.145, 2.808], [10.527, 0.058, 3.506], [4.303, 11.098, 9.691], [6.386, 6.555, 9.178], [3.95, 1.906, 3.548], [9.543, 8.864, 2.749], [10.98, 6.223, 2.189], [8.185, 1.87, 9.532], [0.391, 9.036, 4.56], [11.038, 7.556, 10.58], [9.905, 2.786, 5.195], [2.049, 1.004, 0.584], [4.63, 11.114, 1.294], [7.427, 4.381, 9.852], [7.502, 8.427, 7.828], [2.262, 4.597, 10.646], [6.144, 10.679, 6.309], [0.506, 10.836, 9.34], [7.628, 10.319, 0.822], [0.162, 11.09, 6.504], [0.713, 3.726, 6.719], [3.363, 8.694, 2.427], [0.394, 5.36, 9.061], [3.961, 6.14, 6.669], [2.424, 10.898, 3.876], [2.741, 10.274, 7.801], [0.676, 9.63, 1.887], [11.082, 2.869, 10.686], [5.053, 10.779, 4.013], [1.337, 8.228, 6.889], [9.751, 5.316, 11.049], [3.027, 6.595, 9.127], [2.246, 5.831, 2.866], [3.568, 8.832, 5.504], [5.228, 6.757, 4.439], [5.858, 7.82, 1.843], [3.721, 3.165, 1.189], [6.801, 9.139, 3.861], [6.453, 4.968, 1.106], [6.69, 5.782, 6.506], [2.074, 2.134, 9.052], [3.496, 0.714, 5.966], [6.163, 8.693, 10.345], [10.439, 1.651, 8.217], [4.55, 4.245, 9.306], [5.003, 4.268, 5.198], [9.555, 3.764, 8.504], [0.84, 3.72, 2.192], [6.598, 10.938, 8.889], [5.035, 1.877, 7.906], [7.711, 0.999, 4.23], [8.322, 2.917, 1.178]], "Si": [[7.433, 4.011, 1.955], [3.577, 5.35, 10.03], [8.773, 2.307, 8.048], [5.245, 5.773, 5.746], [10.885, 9.662, 3.213], [10.806, 0.055, 8.047], [3.757, 0.554, 4.375], [0.801, 5.173, 2.973], [10.645, 4.168, 5.693], [10.478, 6.277, 9.819], [6.242, 8.132, 8.784]], "Sr": [[1.901, 7.284, 0.807], [7.351, 3.394, 5.105], [10.22, 9.698, 10.964], [4.409, 5.04, 2.769], [10.174, 7.698, 6.313], [3.381, 3.238, 6.749]]}}, "structure_relaxed_by_dft": {"cubic_cell_side_angstrom": 11.134, "positions_angstrom": {"Al": [[6.828, 10.67, 4.665], [9.384, 6.034, 1.525]], "Hf": [[1.813, 9.895, 5.772], [0.55, 3.399, 8.728], [1.73, 3.002, 0.651], [4.664, 11.01, 7.625], [2.598, 10.359, 1.674], [3.14, 7.769, 7.516], [5.018, 1.911, 1.794], [9.095, 3.348, 10.634], [6.209, 6.682, 0.166], [5.97, 10.775, 10.795], [6.051, 2.843, 9.281], [7.923, 5.309, 8.026], [2.344, 0.148, 9.795], [7.825, 10.332, 7.396], [9.5, 0.782, 4.987], [4.736, 8.575, 3.801], [7.625, 8.786, 2.071]], "O": [[9.428, 5.159, 6.289], [0.218, 5.004, 4.501], [4.257, 6.071, 0.148], [8.208, 7.213, 0.885], [4.903, 8.708, 8.018], [8.488, 1.163, 6.887], [8.464, 5.019, 2.704], [2.412, 9.616, 11.002], [7.391, 3.268, 7.56], [9.607, 10.108, 8.286], [8.606, 10.099, 5.511], [5.93, 1.769, 11.02], [9.28, 6.622, 8.729], [6.332, 3.156, 2.824], [10.496, 0.062, 3.467], [4.299, 11.067, 9.66], [6.357, 6.532, 9.146], [3.952, 1.917, 3.559], [9.509, 8.828, 2.724], [10.962, 6.231, 2.179], [8.174, 1.858, 9.521], [0.382, 9.017, 4.535], [11.015, 7.549, 10.572], [9.88, 2.797, 5.18], [2.039, 0.995, 0.582], [4.625, 11.096, 1.296], [7.413, 4.37, 9.838], [7.485, 8.406, 7.794], [2.247, 4.51, 10.56], [6.127, 10.654, 6.278], [0.501, 10.787, 9.319], [7.605, 10.302, 0.828], [0.173, 11.091, 6.468], [0.705, 3.727, 6.716], [3.356, 8.667, 2.419], [0.396, 5.369, 9.038], [3.939, 6.15, 6.671], [2.406, 10.88, 3.842], [2.73, 10.199, 7.792], [0.676, 9.596, 1.863], [11.068, 2.862, 10.674], [5.038, 10.746, 3.999], [1.305, 8.22, 6.866], [9.735, 5.298, 11.028], [3.023, 6.587, 9.128], [2.254, 5.834, 2.882], [3.557, 8.811, 5.498], [5.221, 6.739, 4.436], [5.827, 7.784, 1.825], [3.707, 3.163, 1.204], [6.784, 9.103, 3.85], [6.453, 4.939, 1.094], [6.666, 5.76, 6.495], [2.085, 2.087, 8.976], [3.458, 0.67, 5.954], [6.147, 8.676, 10.314], [10.428, 1.645, 8.223], [4.547, 4.229, 9.251], [4.965, 4.257, 5.197], [9.551, 3.758, 8.501], [0.83, 3.724, 2.225], [6.598, 10.925, 8.867], [5.03, 1.857, 7.868], [7.678, 1.014, 4.206], [8.338, 2.904, 1.219]], "Si": [[7.432, 4.005, 1.971], [3.564, 5.311, 9.992], [8.776, 2.3, 8.038], [5.215, 5.763, 5.75], [10.852, 9.632, 3.184], [10.793, 0.049, 8.016], [3.743, 0.551, 4.358], [0.799, 5.19, 2.987], [10.614, 4.177, 5.694], [10.452, 6.271, 9.809], [6.226, 8.11, 8.753]], "Sr": [[1.919, 7.277, 0.796], [7.309, 3.403, 5.111], [10.165, 9.674, 10.942], [4.415, 5.05, 2.758], [10.122, 7.71, 6.314], [3.36, 3.207, 6.729]]}}, "run_times": ["melt and quench on the learned potential PET-MAD-S 1.6 (with VASP's single points, to correct its pressure), 6 runs (96 to 101 atoms): 4,798 to 8,527 s each on 4 vCPUs (AMD EPYC, Intel Xeon).", "r²SCAN+rVV10 relaxation in VASP, 6 runs (96 to 101 atoms): 364 to 1,098 s each on 16 vCPUs (AMD EPYC, Intel Xeon).", "r²SCAN response to a field in VASP, 4 runs (98 to 101 atoms): 1,013 to 2,589 s each on 16 vCPUs (AMD EPYC, Intel Xeon).", "r²SCAN+rVV10 force constants in VASP, 4 runs (98 to 101 atoms): 713 to 1,023 s each on 16 vCPUs (AMD EPYC, Intel Xeon).", "r²SCAN+rVV10 elastic constants in VASP, 6 runs (96 to 101 atoms): 932 to 1,690 s each on 16 vCPUs (AMD EPYC, Intel Xeon).", "HSE06 levels in VASP, 4 runs (98 to 101 atoms): 258 to 290 s each on 16 vCPUs (AMD EPYC, Intel Xeon).", "r²SCAN optical spectrum in VASP, 4 runs (98 to 101 atoms): 534 to 1,189 s each on 16 vCPUs (AMD EPYC)."]}